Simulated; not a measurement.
{"formula": "LaIr3", "space_group": "R-3m", "property": "relaxed structure and ground state", "method": {"name": "vdW-DF2", "program": "VASP 6.6.1", "in_general": "The crystal is relaxed with density functional theory in VASP, a plane-wave PAW code, using vdW-DF2, a nonlocal van der Waals functional, with spin. DFT starts from a learned potential's guess (PET-MAD or PET-OMat) where that lies near the starting structure, and from the starting structure too where the guess goes far. A few collinear magnetic orders are tried wherever a moment survives, and the relaxation keeps the starting symmetry unless such an order lowers it. All this is at 0 K, for perfectly ordered crystals, without zero-point energy, spin–orbit coupling or a Hubbard U. VASP gives the energies, forces and stresses, and our own optimiser moves the atoms and the cell, with the stress corrected for the finite cutoff."}, "values": {"volume_Å3_per_atom": 20.54, "density_g_per_cm3": 14.46, "formation_energy_eV_per_atom": -0.673, "band_gap_eV": 0.0, "magnetic_order": "none"}, "structure": {"cell": {"a": 5.571, "c": 27.511}, "sites": [["La", "3a", 0, 0, 0], ["La", "6c", 0, 0, 0.1388], ["Ir", "3b", 0, 0, 0.5], ["Ir", "6c", 0, 0, 0.3312], ["Ir", "18h", 0.1644, 0.8356, 0.4136]], "relaxed_in": "vdW-DF2", "starting_structure": "a calculated one from the Materials Project", "before_relaxation": {"space_group": "R-3m", "cell": {"a": 5.393, "c": 26.583}, "sites": [["La", "3a", 0, 0, 0], ["La", "6c", 0, 0, 0.1396], ["Ir", "3b", 0, 0, 0.5], ["Ir", "6c", 0, 0, 0.3313], ["Ir", "18h", 0.1641, 0.8359, 0.4134]]}}, "notes_on_the_results": {"notes": ["Relaxed LaIr₃: space group R-3m, 12 atoms in the primitive cell, 20.54 Å³ per atom, 14.46 g/cm³", "Neighbours: La1 has 18 Ir (6 at 3.22 and 12 at 3.55 Å) and 2 La at 3.82 Å. La2 has 12 Ir (6 at 3.22, 3 at 3.31 and 3 at 3.54 Å) and 4 La (3 at 3.56 and 1 at 3.82 Å). Ir1 has 6 Ir at 2.86 Å and 6 La at 3.31 Å [icosahedron]. Ir2 has 9 Ir (3 at 2.70, 3 at 2.77 and 3 at 3.22 Å) and 3 La at 3.22 Å. Ir3 has 7 Ir at 2.70 to 2.86 Å and 5 La (2 at 3.22, 1 at 3.54 and 2 at 3.55 Å) [icosahedron].", "Formation energy: −0.673 eV per atom, from double hcp La (space group P6_3/mmc) and fcc Ir (space group Fm-3m).", "Magnetism: no moments. No lower state came from starting with parallel or opposed spins.", "Band gap (vdW-DF2): none, so it is a metal. The density of states at the Fermi level, averaged over about 0.1 eV, is 1.03 per eV per atom."]}, "run_times": {"this_calculation": ["VASP, vdW-DF2 single point, 13 runs (12 atoms): from 89 s (25 k-points, spin-polarised, light settings) to 3.9 min (196 k-points) on 16 vCPUs, summing to 39 min.", "The learned potential PET-OMat, finite-difference Hessian to precondition DFT's relaxation (12 atoms): 9 s on 4 vCPUs (Intel Xeon).", "VASP, vdW-DF2 relaxation (12 atoms, 108 k-points, 4 steps): 7.9 min on 16 vCPUs (Intel Xeon).", "VASP, vdW-DF2 single point with band energies (12 atoms, 196 k-points, bands at 68 k-points): 6.4 min on 16 vCPUs (Intel Xeon).", "Together these used 14 vCPU-hours."]}}